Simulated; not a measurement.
{"series": "Ions by the loss of Cp from HfCpX2, in the gas", "what_changes": "the ligand X", "about": "These values are gathered from the members' own records, and the series may have further members that aren't given here. A pair of members is compared in the methods that have both. The methods disagree on it if two put it in opposite orders, each by more than any stated margin, and it's otherwise too close to tell if one is within that margin. Signs are counted likewise. A percentage is null where the mean size is within the margin. Agreement between methods doesn't show that they're right.", "quantities": [{"quantity": "the threshold at 0 K of dissociative attachment, with the electron on what is lost, in eV", "methods_and_checks": ["A threshold is the least energy that an electron has to bring for the parts at rest, with no barrier or resonance calculated, and a negative one means that the step gives out energy. Single points in PySCF, in a triple-zeta basis with diffuse functions (quadruple zeta for CCSD(T)), on ωB97X-D3(BJ) structures, with a shared spin–orbit shift and, unless the value is vertical, zero-point energy. A member may never have been made. Each ion has the lowest form that any start reached. Other isomers weren't searched for, and may lie lower. Thresholds of attachment aren't checked against measurements."], "members": [{"member": "e⁻ + HfCpH2 → HfH2 + Cp⁻ (X = H)", "note": "In ωB97M-V, HfH2 is a mixture of spins (⟨S²⟩ is 0.32, against 0.00 for a pure singlet), and no energy is corrected for that.", "ωB97M-V": 2.97, "PBE0-D3(BJ)": 3.03, "r²SCAN-D4": 3.03, "B2GP-PLYP-D3(BJ)": 3.14, "CCSD(T)": 2.98}, {"member": "e⁻ + HfCpMe2 → HfMe2 + Cp⁻ (X = Me)", "ωB97M-V": 2.65, "PBE0-D3(BJ)": 2.7, "r²SCAN-D4": 2.73, "B2GP-PLYP-D3(BJ)": 2.74, "CCSD(T)": 2.57}, {"member": "e⁻ + HfCpF2 → HfF2 + Cp⁻ (X = F)", "ωB97M-V": 2.46, "PBE0-D3(BJ)": 2.71, "r²SCAN-D4": 2.74, "B2GP-PLYP-D3(BJ)": 2.6, "CCSD(T)": 2.38}, {"member": "e⁻ + HfCpCl2 → HfCl2 + Cp⁻ (X = Cl)", "note": "In the reference determinant of CCSD(T), HfCl2 is a mixture of spins (⟨S²⟩ is 0.51, against 0.00 for a pure singlet), which makes CCSD(T) and B2GP-PLYP-D3(BJ) less sure.", "ωB97M-V": 2.76, "PBE0-D3(BJ)": 2.95, "r²SCAN-D4": 3.0, "B2GP-PLYP-D3(BJ)": 2.96, "CCSD(T)": 2.82}, {"member": "e⁻ + HfCpBr2 → HfBr2 + Cp⁻ (X = Br)", "note": "In ωB97M-V, HfBr2 is a mixture of spins (⟨S²⟩ is 0.19, against 0.00 for a pure singlet), and no energy is corrected for that.", "ωB97M-V": 2.82, "PBE0-D3(BJ)": 3.0, "r²SCAN-D4": 3.03, "B2GP-PLYP-D3(BJ)": 3.0, "CCSD(T)": 2.89}, {"member": "e⁻ + HfCp(NH2)2 → Hf(NH2)2 + Cp⁻ (X = NH2, amido)", "ωB97M-V": 2.45, "PBE0-D3(BJ)": 2.63, "r²SCAN-D4": 2.9, "B2GP-PLYP-D3(BJ)": 2.57, "CCSD(T)": 2.39}, {"member": "e⁻ + HfCp(NMe2)2 → Hf(NMe2)2 + Cp⁻ (X = NMe2, dimethylamido)", "ωB97M-V": 2.38, "PBE0-D3(BJ)": 2.51, "r²SCAN-D4": 2.7, "B2GP-PLYP-D3(BJ)": 2.48}, {"member": "e⁻ + HfCp(OH)2 → Hf(OH)2 + Cp⁻ (X = OH, hydroxo)", "ωB97M-V": 2.36, "PBE0-D3(BJ)": 2.58, "r²SCAN-D4": 2.89, "B2GP-PLYP-D3(BJ)": 2.49, "CCSD(T)": 2.31}, {"member": "e⁻ + HfCp(OMe)2 → Hf(OMe)2 + Cp⁻ (X = OMe, methoxo)", "ωB97M-V": 2.3, "PBE0-D3(BJ)": 2.52, "r²SCAN-D4": 2.82, "B2GP-PLYP-D3(BJ)": 2.39}], "agreement": {"margin": 0.05, "all methods": {"on_each_member's_sign": {"agree": 9, "disagree": 0}, "on_each_pair's_order": {"agree": 21, "disagree": 7, "too_close_to_tell": 8}}, "PBE0-D3(BJ) against ωB97M-V": {"on_each_member's_sign": {"agree": 9, "disagree": 0}, "on_each_pair's_order": {"agree": 29, "disagree": 0, "too_close_to_tell": 7}, "mean_difference": 0.164, "mean_absolute_difference_as_percent_of_the_mean_size": 6.4, "mean_absolute_difference_in_changes_between_members_as_percent_of_their_mean_size": 29.3}, "r²SCAN-D4 against ωB97M-V": {"on_each_member's_sign": {"agree": 9, "disagree": 0}, "on_each_pair's_order": {"agree": 21, "disagree": 6, "too_close_to_tell": 9}, "mean_difference": 0.299, "mean_absolute_difference_as_percent_of_the_mean_size": 11.6, "mean_absolute_difference_in_changes_between_members_as_percent_of_their_mean_size": 74.9}, "B2GP-PLYP-D3(BJ) against ωB97M-V": {"on_each_member's_sign": {"agree": 9, "disagree": 0}, "on_each_pair's_order": {"agree": 33, "disagree": 0, "too_close_to_tell": 3}, "mean_difference": 0.136, "mean_absolute_difference_as_percent_of_the_mean_size": 5.3, "mean_absolute_difference_in_changes_between_members_as_percent_of_their_mean_size": 17.3}, "CCSD(T) against ωB97M-V": {"on_each_member's_sign": {"agree": 7, "disagree": 0}, "on_each_pair's_order": {"agree": 20, "disagree": 0, "too_close_to_tell": 1}, "mean_difference": -0.0186, "mean_absolute_difference_as_percent_of_the_mean_size": 2.2, "mean_absolute_difference_in_changes_between_members_as_percent_of_their_mean_size": 27.9}}}, {"quantity": "the threshold at 0 K of dissociative ionisation, in eV", "methods_and_checks": ["A threshold is the least energy that an electron has to bring for the parts at rest, with no barrier or resonance calculated, and a negative one means that the step gives out energy. Single points in PySCF, in a triple-zeta basis with diffuse functions (quadruple zeta for CCSD(T)), on ωB97X-D3(BJ) structures, with a shared spin–orbit shift and, unless the value is vertical, zero-point energy. A member may never have been made. Each ion has the lowest form that any start reached. Other isomers weren't searched for, and may lie lower. The check that follows covers only the members that are marked as within it. On 16 measured thresholds of dissociative ionisation (of halomethanes, three hydrides and three carbonyls), ωB97M-V is off by a mean of 0.25 eV (2.1%), which passes the limit of 3% that was set beforehand, as do its trends."], "members": [{"member": "e⁻ + HfCpH2 → HfH2⁺ + Cp + 2 e⁻ (X = H)", "ωB97M-V": 11.83, "PBE0-D3(BJ)": 11.78, "r²SCAN-D4": 11.79, "B2GP-PLYP-D3(BJ)": 11.93, "CCSD(T)": 11.87}, {"member": "e⁻ + HfCpMe2 → HfMe2⁺ + Cp + 2 e⁻ (X = Me)", "ωB97M-V": 10.88, "PBE0-D3(BJ)": 10.7, "r²SCAN-D4": 10.65, "B2GP-PLYP-D3(BJ)": 10.91, "CCSD(T)": 10.98}, {"member": "e⁻ + HfCpF2 → HfF2⁺ + Cp + 2 e⁻ (X = F)", "ωB97M-V": 12.03, "PBE0-D3(BJ)": 11.96, "r²SCAN-D4": 11.91, "B2GP-PLYP-D3(BJ)": 12.12, "CCSD(T)": 12.05}, {"member": "e⁻ + HfCpCl2 → HfCl2⁺ + Cp + 2 e⁻ (X = Cl)", "ωB97M-V": 12.21, "PBE0-D3(BJ)": 12.09, "r²SCAN-D4": 12.03, "B2GP-PLYP-D3(BJ)": 12.27, "CCSD(T)": 12.25}, {"member": "e⁻ + HfCpBr2 → HfBr2⁺ + Cp + 2 e⁻ (X = Br)", "ωB97M-V": 12.17, "PBE0-D3(BJ)": 12.02, "r²SCAN-D4": 11.95, "B2GP-PLYP-D3(BJ)": 12.16, "CCSD(T)": 12.2}, {"member": "e⁻ + HfCp(NH2)2 → Hf(NH2)2⁺ + Cp + 2 e⁻ (X = NH2, amido)", "ωB97M-V": 10.6, "PBE0-D3(BJ)": 10.46, "r²SCAN-D4": 10.47, "B2GP-PLYP-D3(BJ)": 10.67, "CCSD(T)": 10.67}, {"member": "e⁻ + HfCp(NMe2)2 → Hf(NMe2)2⁺ + Cp + 2 e⁻ (X = NMe2, dimethylamido)", "ωB97M-V": 10.04, "PBE0-D3(BJ)": 9.85, "r²SCAN-D4": 9.83, "B2GP-PLYP-D3(BJ)": 10.03}, {"member": "e⁻ + HfCp(OH)2 → Hf(OH)2⁺ + Cp + 2 e⁻ (X = OH, hydroxo)", "ωB97M-V": 10.81, "PBE0-D3(BJ)": 10.69, "r²SCAN-D4": 10.68, "B2GP-PLYP-D3(BJ)": 10.87, "CCSD(T)": 10.85}, {"member": "e⁻ + HfCp(OMe)2 → Hf(OMe)2⁺ + Cp + 2 e⁻ (X = OMe, methoxo)", "ωB97M-V": 10.41, "PBE0-D3(BJ)": 10.26, "r²SCAN-D4": 10.25, "B2GP-PLYP-D3(BJ)": 10.38}], "agreement": {"margin": 0.05, "all methods": {"on_each_member's_sign": {"agree": 9, "disagree": 0}, "on_each_pair's_order": {"agree": 33, "disagree": 0, "too_close_to_tell": 3}}, "PBE0-D3(BJ) against ωB97M-V": {"on_each_member's_sign": {"agree": 9, "disagree": 0}, "on_each_pair's_order": {"agree": 34, "disagree": 0, "too_close_to_tell": 2}, "mean_difference": -0.13, "mean_absolute_difference_as_percent_of_the_mean_size": 1.2, "mean_absolute_difference_in_changes_between_members_as_percent_of_their_mean_size": 5.5}, "r²SCAN-D4 against ωB97M-V": {"on_each_member's_sign": {"agree": 9, "disagree": 0}, "on_each_pair's_order": {"agree": 33, "disagree": 0, "too_close_to_tell": 3}, "mean_difference": -0.158, "mean_absolute_difference_as_percent_of_the_mean_size": 1.4, "mean_absolute_difference_in_changes_between_members_as_percent_of_their_mean_size": 7.1}, "B2GP-PLYP-D3(BJ) against ωB97M-V": {"on_each_member's_sign": {"agree": 9, "disagree": 0}, "on_each_pair's_order": {"agree": 33, "disagree": 0, "too_close_to_tell": 3}, "mean_difference": 0.04, "mean_absolute_difference_as_percent_of_the_mean_size": 0.5, "mean_absolute_difference_in_changes_between_members_as_percent_of_their_mean_size": 5.7}, "CCSD(T) against ωB97M-V": {"on_each_member's_sign": {"agree": 7, "disagree": 0}, "on_each_pair's_order": {"agree": 20, "disagree": 0, "too_close_to_tell": 1}, "mean_difference": 0.0486, "mean_absolute_difference_as_percent_of_the_mean_size": 0.4, "mean_absolute_difference_in_changes_between_members_as_percent_of_their_mean_size": 3.7}}}, {"quantity": "the threshold at 0 K of dissociative attachment, with the electron on what remains, in eV", "methods_and_checks": ["A threshold is the least energy that an electron has to bring for the parts at rest, with no barrier or resonance calculated, and a negative one means that the step gives out energy. Single points in PySCF, in a triple-zeta basis with diffuse functions (quadruple zeta for CCSD(T)), on ωB97X-D3(BJ) structures, with a shared spin–orbit shift and, unless the value is vertical, zero-point energy. A member may never have been made. Each ion has the lowest form that any start reached. Other isomers weren't searched for, and may lie lower. Thresholds of attachment aren't checked against measurements."], "members": [{"member": "e⁻ + HfCpH2 → HfH2⁻ + Cp (X = H)", "note": "In the reference determinant of B2GP-PLYP-D3(BJ), HfH2⁻ is a mixture of spins (⟨S²⟩ is 1.10, against 0.75 for a pure doublet), which makes B2GP-PLYP-D3(BJ) less sure.", "ωB97M-V": 4.22, "PBE0-D3(BJ)": 4.18, "r²SCAN-D4": 4.09, "B2GP-PLYP-D3(BJ)": 4.47, "CCSD(T)": 4.12}, {"member": "e⁻ + HfCpMe2 → HfMe2⁻ + Cp (X = Me)", "ωB97M-V": 4.11, "PBE0-D3(BJ)": 4.04, "r²SCAN-D4": 4.0, "B2GP-PLYP-D3(BJ)": 4.22, "CCSD(T)": 3.99}, {"member": "e⁻ + HfCpF2 → HfF2⁻ + Cp (X = F)", "ωB97M-V": 3.45, "PBE0-D3(BJ)": 3.53, "r²SCAN-D4": 3.57, "B2GP-PLYP-D3(BJ)": 3.61, "CCSD(T)": 3.42}, {"member": "e⁻ + HfCpCl2 → HfCl2⁻ + Cp (X = Cl)", "ωB97M-V": 3.29, "PBE0-D3(BJ)": 3.41, "r²SCAN-D4": 3.45, "B2GP-PLYP-D3(BJ)": 3.45, "CCSD(T)": 3.29}, {"member": "e⁻ + HfCpBr2 → HfBr2⁻ + Cp (X = Br)", "ωB97M-V": 3.25, "PBE0-D3(BJ)": 3.38, "r²SCAN-D4": 3.42, "B2GP-PLYP-D3(BJ)": 3.41, "CCSD(T)": 3.25}, {"member": "e⁻ + HfCp(NH2)2 → Hf(NH2)2⁻ + Cp (X = NH2, amido)", "ωB97M-V": 4.19, "PBE0-D3(BJ)": 4.15, "r²SCAN-D4": 4.16, "B2GP-PLYP-D3(BJ)": 4.33, "CCSD(T)": 4.09}, {"member": "e⁻ + HfCp(NMe2)2 → Hf(NMe2)2⁻ + Cp (X = NMe2, dimethylamido)", "ωB97M-V": 4.26, "PBE0-D3(BJ)": 4.16, "r²SCAN-D4": 4.14, "B2GP-PLYP-D3(BJ)": 4.37}, {"member": "e⁻ + HfCp(OH)2 → Hf(OH)2⁻ + Cp (X = OH, hydroxo)", "ωB97M-V": 4.04, "PBE0-D3(BJ)": 4.06, "r²SCAN-D4": 4.09, "B2GP-PLYP-D3(BJ)": 4.18, "CCSD(T)": 3.97}, {"member": "e⁻ + HfCp(OMe)2 → Hf(OMe)2⁻ + Cp (X = OMe, methoxo)", "ωB97M-V": 3.98, "PBE0-D3(BJ)": 3.99, "r²SCAN-D4": 4.02, "B2GP-PLYP-D3(BJ)": 4.13}], "agreement": {"margin": 0.05, "all methods": {"on_each_member's_sign": {"agree": 9, "disagree": 0}, "on_each_pair's_order": {"agree": 27, "disagree": 2, "too_close_to_tell": 7}}, "PBE0-D3(BJ) against ωB97M-V": {"on_each_member's_sign": {"agree": 9, "disagree": 0}, "on_each_pair's_order": {"agree": 30, "disagree": 0, "too_close_to_tell": 6}, "mean_difference": 0.0122, "mean_absolute_difference_as_percent_of_the_mean_size": 1.8, "mean_absolute_difference_in_changes_between_members_as_percent_of_their_mean_size": 21.2}, "r²SCAN-D4 against ωB97M-V": {"on_each_member's_sign": {"agree": 9, "disagree": 0}, "on_each_pair's_order": {"agree": 28, "disagree": 1, "too_close_to_tell": 7}, "mean_difference": 0.0167, "mean_absolute_difference_as_percent_of_the_mean_size": 2.7, "mean_absolute_difference_in_changes_between_members_as_percent_of_their_mean_size": 30.6}, "B2GP-PLYP-D3(BJ) against ωB97M-V": {"on_each_member's_sign": {"agree": 9, "disagree": 0}, "on_each_pair's_order": {"agree": 30, "disagree": 0, "too_close_to_tell": 6}, "mean_difference": 0.153, "mean_absolute_difference_as_percent_of_the_mean_size": 4.0, "mean_absolute_difference_in_changes_between_members_as_percent_of_their_mean_size": 9.1}, "CCSD(T) against ωB97M-V": {"on_each_member's_sign": {"agree": 7, "disagree": 0}, "on_each_pair's_order": {"agree": 18, "disagree": 0, "too_close_to_tell": 3}, "mean_difference": -0.06, "mean_absolute_difference_as_percent_of_the_mean_size": 1.6, "mean_absolute_difference_in_changes_between_members_as_percent_of_their_mean_size": 11.7}}}]}